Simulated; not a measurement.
{"series": "A molecule breaks one of its bonds on a bare surface (the surface: bare anatase TiO₂(101))", "what_changes": "the etchant", "about": "These values are gathered from the members' own records, and the series may have further members that aren't given here. A pair of members is compared in the methods that have both. The methods disagree on it if two put it in opposite orders, each by more than any stated margin, and it's otherwise too close to tell if one is within that margin. Signs are counted likewise. A percentage is null where the mean size is within the margin. Agreement between methods doesn't show that they're right.", "quantities": [{"quantity": "the barrier from the lowest earlier minimum on the surface to the saddle, in eV", "methods_and_checks": ["Plane-wave PAW DFT on slabs in the DFT code, with no zero-point terms. A learned potential proposed the structures, r²SCAN+rVV10 converged them, and any other method is a single point on those. This sort of step hasn't been checked against measurements. Where 17 saddles from the same search were set against experiments, mostly for small molecules on silicon and metals, r²SCAN+rVV10's energy from the gas was off by 0.38 eV on average (70% of their mean size), and too low in 16. RPBE has no dispersion term, so can put a state that dispersion binds, as it does a large adsorbed molecule, far too high. The methods' agreement is therefore also counted without it."], "members": [{"member": "CCl₄", "note": "Its own record lists a doubt. Its saddle is very loose, or another motion's. Its path leads to CCl₃ (near the surface, with no covalent bond to it) + Cl (on 1 Ti), in a form 2.23 eV above the lowest product found in r²SCAN+rVV10. The barrier to that one wasn't calculated.", "r²SCAN+rVV10": 1.23, "HSE06-D3(BJ)": 1.43, "rev-vdW-DF2": 1.21, "RPBE": 1.37}, {"member": "CF₄", "r²SCAN+rVV10": 2.37, "HSE06-D3(BJ)": 2.65, "rev-vdW-DF2": 2.25, "RPBE": 2.54, "ωB97M-V": 2.64}, {"member": "CHF₃", "r²SCAN+rVV10": 1.59, "HSE06-D3(BJ)": 1.81, "rev-vdW-DF2": 1.56, "RPBE": 1.84, "ωB97M-V": 1.74}, {"member": "CH₃Cl", "r²SCAN+rVV10": 1.53, "HSE06-D3(BJ)": 1.71, "rev-vdW-DF2": 1.51, "RPBE": 1.78, "ωB97M-V": 1.75}, {"member": "CH₃F", "r²SCAN+rVV10": 1.56, "HSE06-D3(BJ)": 1.77, "rev-vdW-DF2": 1.51, "RPBE": 1.76, "ωB97M-V": 1.74}, {"member": "Cl₂", "r²SCAN+rVV10": 0.77, "HSE06-D3(BJ)": 0.89, "rev-vdW-DF2": 0.79, "RPBE": 1.1, "ωB97M-V": 1.08}, {"member": "NF₃", "note": "Its own record lists a doubt.", "r²SCAN+rVV10": 0.62, "HSE06-D3(BJ)": 1.08, "rev-vdW-DF2": 0.53, "RPBE": 0.74, "ωB97M-V": 1.18}, {"member": "SF₆", "r²SCAN+rVV10": 2.41, "HSE06-D3(BJ)": 2.71, "rev-vdW-DF2": 2.24, "RPBE": 2.47}], "agreement": {"margin": 0.03, "all methods but RPBE": {"on_each_member's_sign": {"agree": 8, "disagree": 0}, "on_each_pair's_order": {"agree": 23, "disagree": 1, "too_close_to_tell": 4}}, "all methods": {"on_each_member's_sign": {"agree": 8, "disagree": 0}, "on_each_pair's_order": {"agree": 23, "disagree": 2, "too_close_to_tell": 3}}, "HSE06-D3(BJ) against r²SCAN+rVV10": {"on_each_member's_sign": {"agree": 8, "disagree": 0}, "on_each_pair's_order": {"agree": 25, "disagree": 1, "too_close_to_tell": 2}, "mean_difference": 0.246, "mean_absolute_difference_as_percent_of_the_mean_size": 16.3, "mean_absolute_difference_in_changes_between_members_as_percent_of_their_mean_size": 14.9}, "rev-vdW-DF2 against r²SCAN+rVV10": {"on_each_member's_sign": {"agree": 8, "disagree": 0}, "on_each_pair's_order": {"agree": 25, "disagree": 0, "too_close_to_tell": 3}, "mean_difference": -0.06, "mean_absolute_difference_as_percent_of_the_mean_size": 4.3, "mean_absolute_difference_in_changes_between_members_as_percent_of_their_mean_size": 9.5}, "ωB97M-V against r²SCAN+rVV10": {"on_each_member's_sign": {"agree": 6, "disagree": 0}, "on_each_pair's_order": {"agree": 11, "disagree": 1, "too_close_to_tell": 3}, "mean_difference": 0.282, "mean_absolute_difference_as_percent_of_the_mean_size": 20.0, "mean_absolute_difference_in_changes_between_members_as_percent_of_their_mean_size": 22.2}, "RPBE against r²SCAN+rVV10": {"on_each_member's_sign": {"agree": 8, "disagree": 0}, "on_each_pair's_order": {"agree": 25, "disagree": 1, "too_close_to_tell": 2}, "mean_difference": 0.19, "mean_absolute_difference_as_percent_of_the_mean_size": 12.6, "mean_absolute_difference_in_changes_between_members_as_percent_of_their_mean_size": 13.4}}}, {"quantity": "the largest rise on the whole way from the reactants to the products, any desorption included, in eV", "methods_and_checks": ["Plane-wave PAW DFT on slabs in the DFT code, with no zero-point terms. A learned potential proposed the structures, r²SCAN+rVV10 converged them, and any other method is a single point on those. This sort of step hasn't been checked against measurements. Where 17 saddles from the same search were set against experiments, mostly for small molecules on silicon and metals, r²SCAN+rVV10's energy from the gas was off by 0.38 eV on average (70% of their mean size), and too low in 16. RPBE has no dispersion term, so can put a state that dispersion binds, as it does a large adsorbed molecule, far too high. The methods' agreement is therefore also counted without it."], "members": [{"member": "CCl₄", "note": "Its own record lists a doubt. Its saddle is very loose, or another motion's. Its path leads to CCl₃ (near the surface, with no covalent bond to it) + Cl (on 1 Ti), in a form 2.23 eV above the lowest product found in r²SCAN+rVV10. The barrier to that one wasn't calculated.", "r²SCAN+rVV10": 1.23, "HSE06-D3(BJ)": 1.43, "rev-vdW-DF2": 1.21, "RPBE": 1.74}, {"member": "CF₄", "r²SCAN+rVV10": 2.37, "HSE06-D3(BJ)": 2.65, "rev-vdW-DF2": 2.25, "RPBE": 2.71, "ωB97M-V": 2.64}, {"member": "CHF₃", "r²SCAN+rVV10": 1.59, "HSE06-D3(BJ)": 1.81, "rev-vdW-DF2": 1.56, "RPBE": 1.97, "ωB97M-V": 1.74}, {"member": "CH₃Cl", "r²SCAN+rVV10": 1.53, "HSE06-D3(BJ)": 1.71, "rev-vdW-DF2": 1.51, "RPBE": 1.83, "ωB97M-V": 1.75}, {"member": "CH₃F", "r²SCAN+rVV10": 1.56, "HSE06-D3(BJ)": 1.77, "rev-vdW-DF2": 1.51, "RPBE": 1.76, "ωB97M-V": 1.74}, {"member": "Cl₂", "r²SCAN+rVV10": 0.77, "HSE06-D3(BJ)": 0.89, "rev-vdW-DF2": 0.79, "RPBE": 1.24, "ωB97M-V": 1.08}, {"member": "NF₃", "note": "Its own record lists a doubt.", "r²SCAN+rVV10": 0.62, "HSE06-D3(BJ)": 1.08, "rev-vdW-DF2": 0.53, "RPBE": 0.94, "ωB97M-V": 1.18}, {"member": "SF₆", "r²SCAN+rVV10": 2.41, "HSE06-D3(BJ)": 2.71, "rev-vdW-DF2": 2.24, "RPBE": 2.7}], "agreement": {"margin": 0.03, "all methods but RPBE": {"on_each_member's_sign": {"agree": 8, "disagree": 0}, "on_each_pair's_order": {"agree": 23, "disagree": 1, "too_close_to_tell": 4}}, "all methods": {"on_each_member's_sign": {"agree": 8, "disagree": 0}, "on_each_pair's_order": {"agree": 22, "disagree": 2, "too_close_to_tell": 4}}, "HSE06-D3(BJ) against r²SCAN+rVV10": {"on_each_member's_sign": {"agree": 8, "disagree": 0}, "on_each_pair's_order": {"agree": 25, "disagree": 1, "too_close_to_tell": 2}, "mean_difference": 0.246, "mean_absolute_difference_as_percent_of_the_mean_size": 16.3, "mean_absolute_difference_in_changes_between_members_as_percent_of_their_mean_size": 14.9}, "rev-vdW-DF2 against r²SCAN+rVV10": {"on_each_member's_sign": {"agree": 8, "disagree": 0}, "on_each_pair's_order": {"agree": 25, "disagree": 0, "too_close_to_tell": 3}, "mean_difference": -0.06, "mean_absolute_difference_as_percent_of_the_mean_size": 4.3, "mean_absolute_difference_in_changes_between_members_as_percent_of_their_mean_size": 9.5}, "ωB97M-V against r²SCAN+rVV10": {"on_each_member's_sign": {"agree": 6, "disagree": 0}, "on_each_pair's_order": {"agree": 11, "disagree": 1, "too_close_to_tell": 3}, "mean_difference": 0.282, "mean_absolute_difference_as_percent_of_the_mean_size": 20.0, "mean_absolute_difference_in_changes_between_members_as_percent_of_their_mean_size": 22.2}, "RPBE against r²SCAN+rVV10": {"on_each_member's_sign": {"agree": 8, "disagree": 0}, "on_each_pair's_order": {"agree": 24, "disagree": 0, "too_close_to_tell": 4}, "mean_difference": 0.351, "mean_absolute_difference_as_percent_of_the_mean_size": 23.3, "mean_absolute_difference_in_changes_between_members_as_percent_of_their_mean_size": 15.4}}}, {"quantity": "the saddle's energy from the gas, in eV", "methods_and_checks": ["Plane-wave PAW DFT on slabs in the DFT code, with no zero-point terms. A learned potential proposed the structures, r²SCAN+rVV10 converged them, and any other method is a single point on those. This sort of step hasn't been checked against measurements. Where 17 saddles from the same search were set against experiments, mostly for small molecules on silicon and metals, r²SCAN+rVV10's energy from the gas was off by 0.38 eV on average (70% of their mean size), and too low in 16. RPBE has no dispersion term, so can put a state that dispersion binds, as it does a large adsorbed molecule, far too high. The methods' agreement is therefore also counted without it."], "members": [{"member": "CCl₄", "note": "Its own record lists a doubt. Its saddle is very loose, or another motion's. Its path leads to CCl₃ (near the surface, with no covalent bond to it) + Cl (on 1 Ti), in a form 2.23 eV above the lowest product found in r²SCAN+rVV10. The barrier to that one wasn't calculated.", "r²SCAN+rVV10": 0.63, "HSE06-D3(BJ)": 0.76, "rev-vdW-DF2": 0.75, "RPBE": 1.74}, {"member": "CF₄", "r²SCAN+rVV10": 2.06, "HSE06-D3(BJ)": 2.43, "rev-vdW-DF2": 2.06, "RPBE": 2.71, "ωB97M-V": 2.35}, {"member": "CHF₃", "r²SCAN+rVV10": 1.06, "HSE06-D3(BJ)": 1.37, "rev-vdW-DF2": 1.19, "RPBE": 1.97, "ωB97M-V": 1.23}, {"member": "CH₃Cl", "r²SCAN+rVV10": 0.91, "HSE06-D3(BJ)": 1.06, "rev-vdW-DF2": 1.0, "RPBE": 1.83, "ωB97M-V": 1.14}, {"member": "CH₃F", "r²SCAN+rVV10": 0.9, "HSE06-D3(BJ)": 1.19, "rev-vdW-DF2": 0.99, "RPBE": 1.76, "ωB97M-V": 1.08}, {"member": "Cl₂", "r²SCAN+rVV10": 0.32, "HSE06-D3(BJ)": 0.43, "rev-vdW-DF2": 0.43, "RPBE": 1.24, "ωB97M-V": 0.65}, {"member": "NF₃", "note": "Its own record lists a doubt.", "r²SCAN+rVV10": 0.18, "HSE06-D3(BJ)": 0.73, "rev-vdW-DF2": 0.24, "RPBE": 0.94, "ωB97M-V": 0.75}, {"member": "SF₆", "r²SCAN+rVV10": 2.05, "HSE06-D3(BJ)": 2.37, "rev-vdW-DF2": 2.01, "RPBE": 2.7}], "agreement": {"margin": 0.03, "all methods but RPBE": {"on_each_member's_sign": {"agree": 8, "disagree": 0}, "on_each_pair's_order": {"agree": 24, "disagree": 2, "too_close_to_tell": 2}}, "all methods": {"on_each_member's_sign": {"agree": 8, "disagree": 0}, "on_each_pair's_order": {"agree": 23, "disagree": 2, "too_close_to_tell": 3}}, "HSE06-D3(BJ) against r²SCAN+rVV10": {"on_each_member's_sign": {"agree": 8, "disagree": 0}, "on_each_pair's_order": {"agree": 24, "disagree": 1, "too_close_to_tell": 3}, "mean_difference": 0.279, "mean_absolute_difference_as_percent_of_the_mean_size": 27.5, "mean_absolute_difference_in_changes_between_members_as_percent_of_their_mean_size": 20.8}, "rev-vdW-DF2 against r²SCAN+rVV10": {"on_each_member's_sign": {"agree": 8, "disagree": 0}, "on_each_pair's_order": {"agree": 26, "disagree": 0, "too_close_to_tell": 2}, "mean_difference": 0.07, "mean_absolute_difference_as_percent_of_the_mean_size": 7.9, "mean_absolute_difference_in_changes_between_members_as_percent_of_their_mean_size": 8.4}, "ωB97M-V against r²SCAN+rVV10": {"on_each_member's_sign": {"agree": 6, "disagree": 0}, "on_each_pair's_order": {"agree": 13, "disagree": 1, "too_close_to_tell": 1}, "mean_difference": 0.295, "mean_absolute_difference_as_percent_of_the_mean_size": 32.6, "mean_absolute_difference_in_changes_between_members_as_percent_of_their_mean_size": 21.6}, "RPBE against r²SCAN+rVV10": {"on_each_member's_sign": {"agree": 8, "disagree": 0}, "on_each_pair's_order": {"agree": 25, "disagree": 0, "too_close_to_tell": 3}, "mean_difference": 0.848, "mean_absolute_difference_as_percent_of_the_mean_size": 83.6, "mean_absolute_difference_in_changes_between_members_as_percent_of_their_mean_size": 22.1}}}, {"quantity": "the adsorption energy, in eV", "methods_and_checks": ["Plane-wave PAW DFT on slabs in the DFT code, with no zero-point terms. A learned potential proposed the structures, r²SCAN+rVV10 converged them, and any other method is a single point on those. This sort of step hasn't been checked against measurements. Where 17 saddles from the same search were set against experiments, mostly for small molecules on silicon and metals, r²SCAN+rVV10's energy from the gas was off by 0.38 eV on average (70% of their mean size), and too low in 16. RPBE has no dispersion term, so can put a state that dispersion binds, as it does a large adsorbed molecule, far too high. The methods' agreement is therefore also counted without it."], "members": [{"member": "CCl₄", "note": "Its own record lists a doubt.", "r²SCAN+rVV10": -0.6, "HSE06-D3(BJ)": -0.68, "rev-vdW-DF2": -0.46, "RPBE": 0.37}, {"member": "CF₄", "r²SCAN+rVV10": -0.32, "HSE06-D3(BJ)": -0.22, "rev-vdW-DF2": -0.19, "RPBE": 0.18, "ωB97M-V": -0.3}, {"member": "CHF₃", "r²SCAN+rVV10": -0.52, "HSE06-D3(BJ)": -0.44, "rev-vdW-DF2": -0.37, "RPBE": 0.13, "ωB97M-V": -0.51}, {"member": "CH₃Cl", "r²SCAN+rVV10": -0.61, "HSE06-D3(BJ)": -0.65, "rev-vdW-DF2": -0.51, "RPBE": 0.05, "ωB97M-V": -0.61}, {"member": "CH₃F", "r²SCAN+rVV10": -0.66, "HSE06-D3(BJ)": -0.58, "rev-vdW-DF2": -0.51, "RPBE": 0.0, "ωB97M-V": -0.66}, {"member": "Cl₂", "r²SCAN+rVV10": -0.45, "HSE06-D3(BJ)": -0.47, "rev-vdW-DF2": -0.36, "RPBE": 0.14, "ωB97M-V": -0.44}, {"member": "NF₃", "note": "Its own record lists a doubt.", "r²SCAN+rVV10": -0.44, "HSE06-D3(BJ)": -0.35, "rev-vdW-DF2": -0.3, "RPBE": 0.2, "ωB97M-V": -0.43}, {"member": "SF₆", "r²SCAN+rVV10": -0.36, "HSE06-D3(BJ)": -0.33, "rev-vdW-DF2": -0.23, "RPBE": 0.23}], "agreement": {"margin": 0.03, "all methods but RPBE": {"on_each_member's_sign": {"agree": 8, "disagree": 0}, "on_each_pair's_order": {"agree": 22, "disagree": 2, "too_close_to_tell": 4}}, "all methods": {"on_each_member's_sign": {"agree": 0, "disagree": 7, "too_close_to_tell": 1}, "on_each_pair's_order": {"agree": 15, "disagree": 8, "too_close_to_tell": 5}}, "HSE06-D3(BJ) against r²SCAN+rVV10": {"on_each_member's_sign": {"agree": 8, "disagree": 0}, "on_each_pair's_order": {"agree": 22, "disagree": 2, "too_close_to_tell": 4}, "mean_difference": 0.03, "mean_absolute_difference_as_percent_of_the_mean_size": 13.1, "mean_absolute_difference_in_changes_between_members_as_percent_of_their_mean_size": 54.1}, "rev-vdW-DF2 against r²SCAN+rVV10": {"on_each_member's_sign": {"agree": 8, "disagree": 0}, "on_each_pair's_order": {"agree": 24, "disagree": 0, "too_close_to_tell": 4}, "mean_difference": 0.129, "mean_absolute_difference_as_percent_of_the_mean_size": 26.0, "mean_absolute_difference_in_changes_between_members_as_percent_of_their_mean_size": 17.0}, "ωB97M-V against r²SCAN+rVV10": {"on_each_member's_sign": {"agree": 6, "disagree": 0}, "on_each_pair's_order": {"agree": 14, "disagree": 0, "too_close_to_tell": 1}, "mean_difference": 0.00833, "mean_absolute_difference_as_percent_of_the_mean_size": 1.7, "mean_absolute_difference_in_changes_between_members_as_percent_of_their_mean_size": 5.7}, "RPBE against r²SCAN+rVV10": {"on_each_member's_sign": {"agree": 0, "disagree": 7, "too_close_to_tell": 1}, "on_each_pair's_order": {"agree": 17, "disagree": 6, "too_close_to_tell": 5}, "mean_difference": 0.657, "mean_absolute_difference_as_percent_of_the_mean_size": 132.8, "mean_absolute_difference_in_changes_between_members_as_percent_of_their_mean_size": 92.3}}}, {"quantity": "the reaction energy, in eV", "methods_and_checks": ["Plane-wave PAW DFT on slabs in the DFT code, with no zero-point terms. A learned potential proposed the structures, r²SCAN+rVV10 converged them, and any other method is a single point on those. This sort of step hasn't been checked against measurements. Where 17 saddles from the same search were set against experiments, mostly for small molecules on silicon and metals, r²SCAN+rVV10's energy from the gas was off by 0.38 eV on average (70% of their mean size), and too low in 16. RPBE has no dispersion term, so can put a state that dispersion binds, as it does a large adsorbed molecule, far too high. The methods' agreement is therefore also counted without it. A member's note names its product. In a plain one just one of the gas's bonds has parted, no halogen has taken the site of one of the surface's anions, and no two of those have bonded. A product that has reacted further can lie far lower, and so doesn't compare with plain ones."], "members": [{"member": "CCl₄", "note": "Its own record lists a doubt. Its path ends as CCl₃ (near the surface, with no covalent bond to it) + Cl (on 1 Ti), where the CCl₃ is held as a cation, with a Bader charge of +0.7. It's to the lowest product found, which is at another bond or site than the path. The path's own is +0.47 eV in r²SCAN+rVV10. The lowest product also has Ti133–O139 parted, which its energy includes. The lowest product found with no other bond of the gas parted is CCl₃ (on 1 O and 2 Ti) + Cl (on 1 Ti).", "r²SCAN+rVV10": -1.75, "HSE06-D3(BJ)": -1.74, "rev-vdW-DF2": -1.42, "RPBE": -0.16}, {"member": "CF₄", "note": "Its path ends as CF₃ (on 1 O) + F (on 1 Ti).", "r²SCAN+rVV10": -1.37, "HSE06-D3(BJ)": -1.2, "rev-vdW-DF2": -1.14, "RPBE": -0.41, "ωB97M-V": -1.35}, {"member": "CHF₃", "note": "Its path ends as CHF₂ (on 1 O and 1 Ti) + F (on 1 Ti). It's to the lowest product found, which is at another bond or site than the path. The path's own is -1.32 eV in r²SCAN+rVV10. The lowest product found with no other bond of the gas parted is CHF₂ (on 1 O) + F (on 1 Ti).", "r²SCAN+rVV10": -1.5, "HSE06-D3(BJ)": -1.37, "rev-vdW-DF2": -1.27, "RPBE": -0.56, "ωB97M-V": -1.48}, {"member": "CH₃Cl", "note": "Its path ends as CH₃ (on 1 O) + Cl (on 1 Ti). It's to the lowest product found, which is at another bond or site than the path. The path's own is -0.82 eV in r²SCAN+rVV10. The lowest product found with no other bond of the gas parted is another form of CH₃ (on 1 O) + Cl (on 1 Ti).", "r²SCAN+rVV10": -0.92, "HSE06-D3(BJ)": -0.96, "rev-vdW-DF2": -0.74, "RPBE": 0.05, "ωB97M-V": -0.86}, {"member": "CH₃F", "note": "Its path ends as CH₃ (on 1 O) + F (on 1 Ti). It's to the lowest product found, which is at another bond or site than the path. The path's own is -1.30 eV in r²SCAN+rVV10. The lowest product found with no other bond of the gas parted is another form of CH₃ (on 1 O) + F (on 1 Ti).", "r²SCAN+rVV10": -1.44, "HSE06-D3(BJ)": -1.38, "rev-vdW-DF2": -1.25, "RPBE": -0.61, "ωB97M-V": -1.4}, {"member": "Cl₂", "note": "Its path ends as Cl (on 1 O) + Cl (on 1 Ti). It's to the lowest product found, which is at another bond or site than the path. The path's own is -0.13 eV in r²SCAN+rVV10. The lowest product found is another form of Cl (on 1 O) + Cl (on 1 Ti).", "r²SCAN+rVV10": -0.29, "HSE06-D3(BJ)": -0.3, "rev-vdW-DF2": -0.11, "RPBE": 0.61, "ωB97M-V": -0.18}, {"member": "NF₃", "note": "Its own record lists a doubt. Its path ends as F (on 1 Ti) + F (on 2 Ti) + NF (on 1 O), which frees NOF, with the surface's Ti117–O141 and Ti135–O141 parted, where F147 has taken O141's site. That has reacted further, for -3.90 eV in r²SCAN+rVV10, and the value is to the lowest product found that hasn't. The lowest product found with no other bond of the gas parted, no halogen in an anion's site and no new bond between anions is F (on 1 Ti) + NF₂ (on 1 O).", "HSE06-D3(BJ)": -1.52, "rev-vdW-DF2": -1.42, "RPBE": -0.81, "ωB97M-V": -1.58}, {"member": "SF₆", "note": "Its path ends as F (on 1 Ti) + SF₅ (on 1 O).", "r²SCAN+rVV10": -1.31, "HSE06-D3(BJ)": -1.22, "rev-vdW-DF2": -1.05, "RPBE": -0.11}]}]}